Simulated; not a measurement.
{"formula": "La5YAg4", "space_group": "P4/mmm", "property": "Bader charges", "method": {"name": "r²SCAN, with Bader's analysis of the density", "program": "our DFT code", "known_error": "In our tests on over 100 crystals, our DFT code's and VASP's mean charges of an element differed by 0.01 e in the median, and by about 0.3 e at most, in perchlorates, where our DFT code's match a calculation with all the electrons."}, "notes": ["Sites are numbered by element in the order of the structure's list, and are given only where an element's atoms differ by 0.05 e or more.", "A Bader charge is not an oxidation state: in a salt it's usually smaller, and in an alloy it also counts how the atoms share the space.", "Our own script averages the atoms' charges, and gives any maximum of the density on a bond between two like atoms of a non-metal or metalloid to those atoms.", "The remaining notes are on the crystal's structure and ground state.", "r²SCAN can give a metal moments that are too large, or that the real one lacks, and can choose the wrong order."], "caution": "Some of these results are doubtful; see the notes after them.", "structure": {"cell": {"a": 3.817, "c": 20.246}, "sites": [["La", "1a", 0, 0, 0], ["La", "2g", 0, 0, 0.1881], ["La", "2g", 0, 0, 0.3763], ["Y", "1d", 0.5, 0.5, 0.5], ["Ag", "2h", 0.5, 0.5, 0.0935], ["Ag", "2h", 0.5, 0.5, 0.2848]], "relaxed_in": "r²SCAN", "starting_structure": "a calculated one from the Alexandria database"}, "values": {"mean_charges_e": null}, "ground_state": {"method": "r²SCAN", "program": "our DFT code", "energy_above_hull_meV_per_atom": 27, "magnetic_order": "antiferromagnetic"}, "notes_on_the_results": {"notes": ["A run for this analysis departs from the ground state's: a moment differs by 0.25 μB. So one of the two isn't converged, or they are in different states. For that reason its figures, which follow, don't count as the crystal's values.", "Bader charges, in e, as each element's mean: La +1.08, Y −0.09 and Ag −1.33.", "Where an element's atoms differ, their charges by site are: La1 +1.32, La2 +1.33 and La3 +0.72.", "The atoms' regions have mean volumes, in Å³, of: La 27.2, Y 35.3 and Ag 30.9."]}, "run_times": {"this_property": ["Our DFT code, r²SCAN single point with Bader charges, 2 runs (10 atoms, 324 k-points, spin-polarised): 66 to 75 s each on 16 vCPUs (AMD EPYC)."]}}